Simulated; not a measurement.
{"formula": "Rb3PtO2", "space_group": "Pnnm", "property": "a calculation that gave no result", "of": {"calculation": "magnetocrystalline anisotropy", "settings": {"functional": "r2SCAN", "self-consistent": false}}, "method": {"name": "magnetocrystalline anisotropy, for the crystal as relaxed in r²SCAN+rVV10", "program": "dft"}, "notes": ["The remaining notes are on the crystal's structure and ground state.", "Without a U, the gap in r²SCAN+rVV10 of a compound with moments on an open d shell can be several times too narrow.", "The magnetic orders were compared without spin–orbit coupling, which is strong on Pt, and can change which is lowest.", "r²SCAN+rVV10 can choose the wrong magnetic order, or give one to a crystal that really has none."], "caution": "The crystal's structure or ground state is in some doubt; see the notes after the results.", "structure": {"cell": {"a": 5.991, "b": 10.77, "c": 4.542}, "sites": [["Rb", "2a", 0, 0, 0], ["Rb", "4g", 0.3948, 0.234, 0], ["Pt", "2c", 0, 0.5, 0], ["O", "4g", 0.2522, 0.6126, 0]], "relaxed_in": "r²SCAN+rVV10", "starting_structure": "a calculated one from the Open Quantum Materials Database"}, "ground_state": {"method": "r²SCAN+rVV10", "program": "dft", "energy_above_hull_meV_per_atom": 0, "magnetic_order": "antiferromagnetic", "kind_of_order_is_decided_in_this_method": false}, "notes_on_the_results": {"notes": ["The anisotropy is not settled, since second variation couldn't be solved, and self-consistent runs alone aren't made for an order of so low a symmetry. The finest k-mesh has 32 points, with a smearing of 0.05 eV.", "The remaining notes are on the crystal's structure and ground state.", "The magnetic order is undecided, since the lowest states are too close to rank with confidence.", "The gap depends on the order: in r²SCAN+rVV10 and on the same k-points, another state, with a net moment of 1.0 μB per formula unit, has a gap that is 0.12 eV narrower."]}, "run_times": {"this_calculation": ["r²SCAN single point with force-theorem magnetic anisotropy, stopped by an error (24 atoms, 32 k-points, spin-polarised): 2.4 min on 16 vCPUs (Intel Xeon).", "r²SCAN single point (24 atoms, 32 k-points, spin-polarised): 42 s on 16 vCPUs (Intel Xeon).", "pymatgen, Ewald sums of magnetic dipoles: 1 s on 4 vCPUs (Intel Xeon).", "Together these used 49 vCPU-minutes."]}}